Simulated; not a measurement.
{"formula": "RbHg2PaBr6", "space_group": "P2_1/c", "property": "orbital make-up of the electronic states", "method": {"name": "r²SCAN+rVV10, with Löwdin's projections of the states", "program": "our DFT code", "known_error": "In our tests on 61 crystals, our DFT code and VASP agreed within 0.05 eV on a centre and 1 point on a share nine times in ten, but another choice of orbitals often changes a share by 10 to 60% of itself, and typically moves a centre by 0.1 eV, or by 0.3 for an early metal's d and 0.7 for a metal's p."}, "notes": ["Our DFT code projects the states on free atoms' orbitals, made orthogonal by Löwdin's method, and our own script averages over energy, so counts and shares are approximate.", "A shell's centre is the mean energy of the middle 80% of its filled states, over all its element's atoms, and its marks are the means around their 10% and 90% points. Its count includes its share of the bonds, so a formally empty shell has one too.", "Energies are from the valence-band top, and states are counted down to −12 eV, or −17 for Rb 4p, Hg 5d, Pa 6d and Br 4p. A shell may have gaps between its marks, so its centre is a mean and needn't be a level. Weight in a distant band can pull a mark far out, and the centre too.", "In reality the 5f states of Pa are much changed by spin–orbit coupling and by correlation, which are left out, so their figures are only a rough guide.", "The shares of the highest filled and the lowest empty state are means over any states that are degenerate with them. Those within 0.3 eV can differ, since a flatter band nearby can outweigh that state.", "The d shell of Pa is wide enough to take in part of the neighbours' states, so its weight in the filled states can be too high.", "These states are calculated without spin–orbit coupling, which would split Br 4p, Hg 5d and Rb 4p.", "The remaining notes are on the crystal's structure and ground state.", "Few compounds of Pa have been made, so a missing competing phase is likelier than usual.", "Where empty 5f levels set the gap, that in r²SCAN+rVV10 can be far narrower than a hybrid functional's, and we haven't tested it against measurement.", "With spin–orbit coupling a gap in r²SCAN+rVV10 is usually too narrow, so it needn't be nearer the real one than the gap without."], "caution": "Some of these results are doubtful; see the notes after them.", "values": {"filled_shells": {"Rb 4p": {"electrons_per_atom": 6.0, "centre_eV": -10.37, "lower_mark_eV": -10.4, "upper_mark_eV": -10.4}, "Hg 5d": {"electrons_per_atom": 10.0, "centre_eV": -4.33, "lower_mark_eV": -4.4, "upper_mark_eV": -4.2}, "Pa 6d": {"electrons_per_atom": 2.6, "centre_eV": null, "lower_mark_eV": null, "upper_mark_eV": -2.6}, "Pa 5f": {"electrons_per_atom": 1.6, "centre_eV": -2.12, "lower_mark_eV": -2.6, "upper_mark_eV": -1.0}, "Br 4p": {"electrons_per_atom": 5.2, "centre_eV": -2.43, "lower_mark_eV": -3.6, "upper_mark_eV": -1.5}}, "shares_within_0.3_eV_of_the_valence_band_top_percent": {"Br 4p": 20, "Pa 5f": 5, "Pa 6d": 2, "the rest": 73}, "shares_within_0.3_eV_of_the_conduction_band_bottom_percent": {"Pa 5f": 93, "Br 4p": 6, "the rest": 1}, "shares_of_the_highest_filled_state_percent": {"Br 4p": 26, "Pa 5f": 8, "the rest": 66}, "shares_of_the_lowest_empty_state_percent": {"Pa 5f": 100}}, "structure": {"cell": {"a": 7.673, "b": 8.75, "c": 12.237, "beta": 113.25}, "sites": [["Rb", "2a", 0, 0, 0], ["Hg", "4e", 0.1459, 0.0953, 0.7568], ["Pa", "2d", 0.5, 0, 0.5], ["Br", "4e", 0.1718, 0.1334, 0.4823], ["Br", "4e", 0.3343, 0.7209, 0.4571], ["Br", "4e", 0.4107, 0.0403, 0.2638]], "relaxed_in": "r²SCAN+rVV10", "starting_structure": "a calculated one from the Alexandria database"}, "ground_state": {"method": "r²SCAN+rVV10", "program": "our DFT code", "energy_above_hull_meV_per_atom": 91, "magnetic_order": "none"}, "notes_on_the_results": {"notes": ["Part of Pa 6d lies far down, among the s bands, which pull its lower mark down to −14.7 eV, and can pull its centre too, which comes out at −4.95 eV, so neither is given as a value.", "The highest energy at which Rb 4p holds most of the states is −10.35 eV, and the next band begins 5.85 eV above that.", "The rest of the states lies in shells that aren't named, such as most elements' outer s, or in no orbital, as between the atoms. At the valence-band top it is so large that the named shells are a poor description. Most metals' empty p shells aren't projected on, so their neighbours' counts and shares take in part of that weight.", "The remaining notes are on the crystal's structure and ground state.", "The crystal's relaxation moved far from the starting structure."]}, "run_times": {"this_property": ["Our DFT code, r²SCAN+rVV10 single point with density of states (20 atoms, 36 k-points, 280-point k-mesh for the density of states): 4.9 min on 16 vCPUs (Intel Xeon)."]}}